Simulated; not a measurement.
{"formula": "Zr3IrAl3Si2", "space_group": "P-62m", "property": "Bader charges", "method": {"name": "r²SCAN, with Bader's analysis of the density", "program": "our DFT code", "known_error": "In our tests on over 100 crystals, our DFT code's and VASP's mean charges of an element differed by 0.01 e in the median, and by about 0.3 e at most, in perchlorates, where our DFT code's match a calculation with all the electrons."}, "notes": ["A Bader charge is not an oxidation state: in a salt it's usually smaller, and in an alloy it also counts how the atoms share the space.", "Our own script averages the atoms' charges, and gives any maximum of the density on a bond between two like atoms of a non-metal or metalloid to those atoms.", "Electrons between the atoms, as in an electride, count as an atom's unless the density has a maximum there.", "The values leave out spin–orbit coupling."], "structure": {"cell": {"a": 6.625, "c": 4.001}, "sites": [["Zr", "3f", 0.4253, 0, 0], ["Ir", "1a", 0, 0, 0], ["Al", "3g", 0.7604, 0, 0.5], ["Si", "2d", "1/3", "2/3", 0.5]], "relaxed_in": "r²SCAN", "starting_structure": "a calculated one from the Alexandria database"}, "values": {"mean_charges_e": {"Zr": 1.42, "Ir": -4.25, "Al": 1.66, "Si": -2.5}, "mean_basin_volumes_Å3": {"Zr": 14.7, "Ir": 33.5, "Al": 7.6, "Si": 25.9}}, "ground_state": {"method": "r²SCAN", "program": "our DFT code", "energy_above_hull_meV_per_atom": 79, "magnetic_order": "none"}, "run_times": {"this_property": ["Our DFT code, r²SCAN single point with Bader charges (9 atoms, 768 k-points): 31 s on 4 vCPUs (AMD EPYC)."]}}